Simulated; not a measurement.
{"formula": "Ga2O3", "space_group": "R-3c", "property": "point defect", "of": {"defect": "interstitial O"}, "method": {"name": "r²SCAN supercell at one k-point, searched from several starting structures in PBEsol, corrected for its size, and set against HSE06's band edges", "program": "VASP 6.6.1, with our DFT code for the band edges and the permittivity, and pydefect 0.10.1 for the correction", "known_error": "This sort of defect wasn't checked systematically, but donors' levels deeper than 0.1 eV were 0.4 eV from measured ones on average, and anion vacancies' 0.6 eV; formation energies were 0.5 eV off for Schottky and Frenkel pairs, nearly all in halides, and a like calculation of neutral oxygen vacancies was 0.8 eV off."}, "notes": ["Charges from +2 to −2 were calculated, in a supercell of 80 atoms whose images lie 10.0 Å apart. There, at one mean-value k-point, away from Γ, VASP relaxed 21 defect structures with PBEsol, and then, with r²SCAN, the best at each charge that the defect held. A relaxation stops, often at its first step in the second functional, once it is predicted to gain under 4 meV more in the first or 8 meV in the second, and that gain is counted. One that runs out of steps may have up to 50 meV left. The size correction (after Kumagai and Oba) uses a static permittivity of 12.3 to 18.0 by axis.", "O₂ is taken as no richer than at 1000 K and 1 bar, and all else is at 0 K.", "The remaining notes are on the crystal's structure and ground state.", "The measured crystal that matches it was made under high pressure, and may be only metastable at normal pressure.", "A real form can lie above another if it is made at high pressure or temperature. DFT can also misrank two forms, as r²SCAN puts rutile above anatase, and hcp Co above bcc.", "The gap in r²SCAN is typically 20 to 30% too narrow, by our tests."], "caution": "Some of these results are doubtful; see the notes after them.", "structure": {"cell": {"a": 4.985, "c": 13.441}, "sites": [["Ga", "12c", 0, 0, 0.1446], ["O", "18e", 0.3036, 0, 0.25]], "relaxed_in": "r²SCAN", "starting_structure": "a measured one from the Crystallography Open Database"}, "values": {"host_band_gap_eV": 4.62, "stable_charges": [2, 1, 0, -2], "transition_levels": [{"charges": "+2/+1", "above_valence_band_eV": 0.75, "below_conduction_band_eV": 3.87}, {"charges": "+1/0", "above_valence_band_eV": 1.37, "below_conduction_band_eV": 3.25}, {"charges": "0/-2", "above_valence_band_eV": 3.47, "below_conduction_band_eV": 1.15}], "formation_energy_with_fermi_level_at_valence_band_top_eV": {"+2": 2.16, "+1": 2.91, "0": 4.28, "-2": 11.22}, "formation_energy_with_fermi_level_in_mid_gap_eV": 4.28, "growth_for_these_energies": {"favours_the_defect": "most", "chemical_potentials_from_elements_at_0_K_eV": {"O": -1.1}, "in_equilibrium_with": ["O₂ gas at 1000 K and 1 bar"]}, "opposite_growth": {"chemical_potentials_from_elements_at_0_K_eV": {"O": -3.27}, "in_equilibrium_with": ["solid GaO from our own calculations"], "adds_to_formation_energy_eV": 2.17}, "unpaired_electrons": {"+2": 2, "+1": 1, "0": 0, "-2": 0}}, "ground_state": {"method": "r²SCAN", "program": "our DFT code", "energy_above_hull_meV_per_atom": 18, "magnetic_order": "none"}, "notes_on_the_results": {"notes": ["Aligned by the mean electrostatic potential, HSE06's valence-band top lies 0.80 eV below r²SCAN's, and its conduction-band bottom 0.27 eV above r²SCAN's, whose gap is 3.55 eV with the supercell's settings. Unless it is said below, a deep level stays put while those edges move, so its depth changes by that edge's shift.", "With r²SCAN, VASP also ran the states that are stable or nearly so in a larger supercell, of 190 atoms whose images lie 13.3 Å apart, but not every run there finished and came to rest. So they all keep the first cell's energies.", "The level (0/−2) takes more than one electron at once (negative U), and there the charge −1 lies 0.35 eV higher with its hole self-trapped (and its self-interaction taken out).", "At a charge of −2, it has 4 Ga at 1.96 to 2.09 Å and 3 O at 2.25 to 2.37 Å, and one O atom has moved 1.2 Å away from it. At a charge of 0, it has 1 O at 1.50 Å, and one O atom has moved 0.8 Å away from it. At a charge of +1, with one unpaired electron and 74% of the atoms' spin on two O, it has 1 O at 1.36 Å, and one O atom has moved 0.7 Å away from it. At a charge of +2, with two unpaired electrons and 37% of the atoms' spin on one O, it has 1 O at 1.35 Å.", "From its element at 0 K, whatever else that would form, it costs 1.10 eV less.", "The following capture's numbers are only for information, and aren't settled, since one of its two states is never stable. At a charge of −1 the defect can capture an electron from the conduction-band bottom, which frees 1.50 eV. The atoms then move, by 3.1 amu^½ Å in mass-weighted distance, and give 1.65 eV to phonons, which is more than that, so it gives off no light. Of that relaxation, 0.44 eV is the correction for the cell's size, mostly for the ions' polarisation beyond it. The motion and its forces are only those within the cell. By the forces that set off that motion, the phonons' mean energy is 62 meV, and so the Huang–Rhys factor is 26. The two states' parabolas cross 0.00 eV up, which is the classical barrier to capture without light. Any error in HSE06's gap passes into these energies. This capture is at the level (−1/−2), 3.12 eV above the valence-band top and 1.50 eV below the conduction-band bottom. That isn't among the levels above, since the state at a charge of −1 misses being stable by 0.35 eV where it comes nearest. In that state the hole traps itself. It is shared by two O, which close from 2.25 to 2.02 Å and hold 38% of its orbital each.", "With the Fermi level at the valence-band top, the formation energy is 8.10 eV at a charge of −1. By these runs that charge is never stable.", "The level (+2/+1) lies inside r²SCAN's own valence band, and would leave the gap if it moved with that edge to HSE06's. Each charge's spin was chosen in PBEsol, at a k-point that splits degenerate levels, so a higher one may be the true one. Only the nearest neighbours are listed, so longer bonds may be left out. HSE06 often makes so wide a gap too narrow, by a few tenths of an eV or, in the widest, by over 2 eV, so levels may lie further from one edge or both than is given, and one just inside the true gap may be missed. The edges' error also passes into the formation energies of charged states, and of those with a shallow or localised carrier.", "The remaining notes are on the crystal's structure and ground state.", "The crystal lies 18 meV per atom above another structure of this formula, a measured one (COD 2004987) in space group C2/m."]}, "run_times": {"this_property": ["Our DFT code, r²SCAN single point (10 atoms, 98 k-points): 4 s on 4 vCPUs (AMD EPYC).", "Our DFT code, HSE06 single point with band energies (10 atoms, 4×4×4 k-mesh, bands at 1 k-point): 14 s on 16 vCPUs (AMD EPYC).", "Our DFT code, r²SCAN single point with band energies (10 atoms, 6×6×6 k-mesh, bands at 4 k-points): 6 s on 4 vCPUs (AMD EPYC).", "Our DFT code, r²SCAN DFPT Γ-point phonons, permittivity and Born charges with their ground state (10 atoms, 98 k-points, 98-point k-mesh for the density and further k-points of its own for the field's response): 11 s on 16 vCPUs (AMD EPYC).", "pydefect, finite-size charge corrections, 30 runs: 2 to 4 s each on 4 vCPUs, summing to 68 s.", "Its runs, timed or not, include those on the perfect crystal, and any on an element, but not those behind its hull of competing phases."]}}